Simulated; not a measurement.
{"film": "amorphous Ga–Zn oxide (Ga:Zn = 1:2)", "defect": "one H in an oxygen vacancy", "method": "Plane-wave PAW DFT in VASP 6.6.1, with the potentials In_d, Ga_d_GW, Zn, O and H, at 450 eV, in a periodic amorphous cell of about 72 metal atoms, made self-consistent at the one k-point (¼, ¼, ¼). Each run begins with a rough one in PBEsol, which in a charged cell gives a BRMIX warning, as it starts from neutral atoms. Every run is a single point at a structure that r²SCAN relaxed in our DFT code, in a cell that a learned potential had quenched. A defect's structure is a minimum from a search about one site. It needn't be the lowest there, nor its charge the stable one. The cell has one defect for about 100 O, and a uniform background cancels any charge. Its O are matched to the perfect film's by the least movement, which also names any vacant site, and a distance from the defect is from the nearest of that site and its H. r²SCAN and LAK are meta-GGAs, and HSE06 is a screened hybrid. A shift is a core electron's binding energy, as XPS sees it, less its element's mean in the perfect cell. An initial-state shift has no hole, and is that of the depth of r²SCAN's 1s level, for the metals too. A shift with the hole comes from the cost in total energy of taking an electron from one atom's O 1s, In 3d, Ga 2p or Zn 2p shell and out of the cell, while the valence electrons relax, without spin, and the atoms and the other core electrons are held. That cost less the 1s level's depth is set against its mean over eight O, or two atoms of that metal, drawn at random from the perfect cell, and the difference is added to the initial-state shift. A defect's cell is aligned with the perfect one on the levels of the half of the atoms that lie furthest from the defect. The atoms described are any hydroxyl's O, the nearest metal to any H on metal and, where electrons are trapped, the nearby metal or pair of metals whose spheres gain most s electrons in r²SCAN. Beside an H, those must also match the metals that hold the electrons in our DFT code. If that leaves no O or no metal, the most changed one is added, which is that within 4 Å whose 1s level the defect moves most, up or down. In, Ga and Zn count as bonded to O within 2.65, 2.35 and 2.5 Å, and to H within 2.45, 2.2 and 2.25, and H to O within 1.3.", "film's_making": "The film is modelled by 7 cubic, periodic and stoichiometric cells of 156 atoms, with no surface and no hydrogen of their own. A learned potential cooled each from a melt, at 30 K/ps from 1,900 to 700 K, at no pressure. Most compositions were cooled more slowly, but those like this one then tend to crystallise. 1 more of this film's cells was dropped for beginning to crystallise. r²SCAN relaxed the cells to zero pressure, though a cube keeps a shear stress of about 1 GPa, and aged them: it put a vacancy (neutral, and +2) or a proton at each O, or a hydride beside each metal atom, relaxed, undid that and relaxed again, and kept any form that was over 0.04 eV lower with no O–O or metal–metal bond. A wider search can still find lower ones. A sputtered or ALD film isn't made so, and its structure may differ.", "known_errors": "An initial-state shift can have the wrong sign beside a defect: in our first 450 or so defects, r²SCAN's hole added 0.4 to 1.0 eV at a hydroxyl, and took 0.3 to 1.0 eV from a metal with trapped electrons, 0.2 ± 0.1 from a hydride's metal and 0.1 ± 0.2 from an O beside a vacancy. Beside a charged defect that was alone, with no free carriers, the shifts would be roughly 0.2 eV higher for each positive charge and lower for each negative one, which can be 100% of them, and that isn't added. The few drawn atoms leave the zero of the shifts with a hole unsure by about 0.04 eV, or 8% of a shift of 0.5 eV. In five defects' cells, a cutoff of 600 eV or four k-points moved r²SCAN's shifts by at most 0.01 eV, or 2% of their mean size. Between gases, such shifts were within about 5% of those of PySCF with all electrons, though each metal had only two or three gases. No larger cell was tried, and no second code has repeated a film.", "lab_check": "Against hydroxyls' measured O 1s shifts in eight crystalline hydroxides and oxyhydroxides, r²SCAN's were 14% (0.16 eV) off on average, mostly too small, which passes our bar of 25%. LAK's and HSE06's were 12% off. In amorphous InGaZnO₄, ZnGa₂O₄ and ZnAl₂O₄, seven separations of O 1s from a metal's line, less the same in that metal's own oxide, were 92% (0.23 eV) off in r²SCAN, which misses that bar, though the sources themselves scatter by 0.1 to 0.3 eV. The shifts of metal–metal bonds in GaSe and InSe had the right sign and were 33% too small, but are too few for a test. No shift at a vacancy or a hydride was checked.", "series": "XPS shifts: single H atoms in oxygen vacancies in amorphous Ga–Zn oxide (Ga:Zn = 1:2)", "cell": {"name": "cell 2, site 131", "atoms_with_no_defect": "Ga24 Zn48 O84", "side_Å": 12.45, "film's_density_g/cm³": 5.14}, "charge": "−1", "hydrogen_is": "H on metal", "metals_about_the_vacant_site_in_the_perfect_film": "Ga2Zn", "atoms_within_4_Å_of_the_defect_or_described_below,_by_their_numbers_in_this_cell,_xyz_in_Å": "the vacant site: -0.12 0.06 0.99; H 155: 0.00 0.00 0.00; Ga 2: 1.22 0.61 1.69; Zn 41: 0.30 0.66 -1.48; Zn 37: -0.72 -1.48 -0.25; Ga 23: -1.19 0.82 2.12; O 115: 2.18 1.30 0.07; O 123: -0.30 -1.07 -2.33; O 130: 1.21 -2.42 -0.32; O 122: -2.20 1.92 1.07; O 110: -2.44 -0.58 2.49; O 141: -2.60 -1.08 -0.48; O 79: 2.35 -0.67 2.33; O 76: -0.82 2.20 -1.74; O 104: -0.87 -2.85 1.30; O 89: 1.91 1.10 -2.57; O 84: -1.06 1.73 3.78; O 81: 1.96 2.36 2.37; Zn 26: -1.64 -2.22 3.09; Zn 56: 0.77 -2.60 -2.40; Ga 10: 3.31 0.94 -1.36; Ga 4: 0.85 -3.57 1.05; Zn 53: 1.79 -1.77 3.80; Ga 20: 2.24 3.11 0.64; Zn 59: 0.52 3.08 3.47; Zn 30: 3.08 -2.34 -0.87; Zn 50: -3.88 -1.22 0.92; Ga 12: -3.25 -0.85 -2.14", "about_this_form": ["A wider search in r²SCAN has since found a lower form at this site and charge.", "Its H is bonded as at charge +1, and metals nearby trap the two further electrons. Except in Ga-rich films with no In, such forms nearly always lie over their site's form at +1 in HSE06, even with the Fermi level at the conduction edge."], "atoms": [{"line": "O 1s of atom 123", "is": "the most changed O within 4 Å", "neighbours_(and_how_many_O_each_metal_has)": "Zn at 1.87 Å (4 O), Zn at 1.89 Å (4 O), Zn at 2.01 Å (3 O), Zn at 2.16 Å (4 O)", "from_the_defect_Å": 2.58, "in_the_perfect_film": "Zn at 1.91 Å (4 O), Zn at 1.92 Å (4 O), Zn at 1.96 Å (4 O), Zn at 2.15 Å (5 O)", "moved_from_there_Å": 0.31, "initial-state_shift_in_r²SCAN_eV": -0.38, "of_which_the_change_from_the_perfect_film_eV": -0.47, "shift_with_the_hole_eV": {"r²SCAN": -0.45, "LAK": -0.49, "HSE06": -0.49}}, {"line": "Zn 2p of atom 41", "is": "the nearest metal to an H on metal", "neighbours": "O at 1.93, 2.00 and 2.01 Å; H at 1.65 Å; nearest metal Zn at 2.66 Å", "from_the_defect_Å": 1.65, "in_the_perfect_film": "O at 1.92, 1.96, 2.05 and 2.10 Å; nearest metal Zn at 2.89 Å", "moved_from_there_Å": 0.24, "initial-state_shift_in_r²SCAN_eV": 0.11, "of_which_the_change_from_the_perfect_film_eV": 0.06, "shift_with_the_hole_eV": {"r²SCAN": -0.26, "LAK": -0.31, "HSE06": -0.3}}, {"line": "Ga 2p of atom 2", "is": "a metal with a share of the trapped electrons", "neighbours": "O at 1.82, 2.00 and 2.01 Å; H at 2.18 Å; nearest metal Ga at 2.46 Å", "from_the_defect_Å": 1.61, "in_the_perfect_film": "O at 1.78, 1.83, 1.87 and 1.88 Å; nearest metal Ga at 2.93 Å", "moved_from_there_Å": 0.45, "s_electrons_gained_in_r²SCAN": 0.1, "initial-state_shift_in_r²SCAN_eV": 0.24, "of_which_the_change_from_the_perfect_film_eV": 0.05, "shift_with_the_hole_eV": {"r²SCAN": -0.22, "LAK": -0.2, "HSE06": -0.22}}, {"line": "Ga 2p of atom 23", "is": "a metal with a share of the trapped electrons", "neighbours": "O at 1.83, 1.90 and 1.91 Å; nearest metal Ga at 2.46 Å", "from_the_defect_Å": 1.74, "in_the_perfect_film": "O at 1.79, 1.85, 1.85 and 1.86 Å; nearest metal Zn at 3.07 Å", "moved_from_there_Å": 0.4, "s_electrons_gained_in_r²SCAN": 0.07, "initial-state_shift_in_r²SCAN_eV": -0.17, "of_which_the_change_from_the_perfect_film_eV": 0.06, "shift_with_the_hole_eV": {"r²SCAN": -0.62, "LAK": -0.64, "HSE06": -0.65}}], "other_atoms_within_4_Å": {"columns": "the atom (and its neighbours), its distance from the defect in Å, its initial-state shift in r²SCAN, and the change in that from the perfect film, in eV", "rows": ["Zn 37 (4 O and 1 H, was 5 O) 1.66 0.29 0.29", "O 115 (Ga3, was Ga3Zn) 2.54 0.33 -0.32", "O 130 (GaZn3) 2.72 -0.24 -0.15", "O 122 (GaZn2) 2.79 -0.63 -0.13", "O 110 (GaZn3) 2.84 0.30 -0.18", "O 141 (GaZn2) 2.86 -0.18 -0.11", "O 79 (GaZn2) 2.90 -0.28 -0.17", "O 76 (GaZn2) 2.92 -0.33 -0.07", "O 104 (Ga2Zn2) 3.03 0.35 0.10", "O 89 (Ga2Zn) 3.39 -0.03 0.19", "O 84 (Ga2Zn2) 3.39 -0.18 -0.19", "O 81 (Ga2Zn2) 3.39 0.23 0.02", "Zn 26 (4 O) 3.46 0.27 0.01", "Zn 56 (4 O) 3.62 -0.08 -0.12", "Ga 10 (4 O) 3.69 0.23 0.03", "Ga 4 (4 O) 3.76 0.24 0.03", "Zn 53 (4 O) 3.86 0.12 -0.06", "Ga 20 (4 O, was 5 O) 3.87 0.12 -0.03", "Zn 59 (4 O) 3.96 0.02 -0.20", "Zn 30 (4 O) 3.97 -0.21 -0.03", "Zn 50 (4 O) 3.97 -0.11 0.03", "Ga 12 (4 O) 3.98 0.28 -0.06"]}, "initial-state_shifts_in_r²SCAN_of_the_cell's_83_O": {"mean_change_from_the_perfect_film_of_the_12_within_4_Å_eV": -0.12, "greatest_eV": {"here": 1.03, "at_the_same_sites_in_the_perfect_film": 0.9}, "number_over_+0.8_eV": {"here": 2, "at_the_same_sites_in_the_perfect_film": 3}}, "rough_addition_to_the_shifts_beside_the_defect_if_it_were_alone,_with_no_background_or_free_carriers,_as_a_point_charge_in_the_film's_calculated_static_permittivity_eV": -0.26, "mean_seconds_for_one_hole_on_16_vCPUs,_with_the_last_two_starting_from_r²SCAN's_orbitals": {"the start in PBEsol": 248, "r²SCAN": 332, "LAK": 352, "HSE06": 2729}, "run_times": ["r²SCAN ground state, with core levels and field gradients, in VASP, 2 runs (156 atoms): 499 to 676 s each on 16 vCPUs (AMD EPYC, Intel Xeon).", "single points with a core hole in r²SCAN, then LAK, then HSE06, in VASP, 4 runs (156 atoms): 3,179 to 4,343 s each on 16 vCPUs (AMD EPYC, Intel Xeon).", "LAK ground state, with core levels and field gradients, in VASP (156 atoms): 345 s on 16 vCPUs (AMD EPYC).", "HSE06 ground state, with core levels and field gradients, in VASP (156 atoms): 2,521 s on 16 vCPUs (AMD EPYC)."]}